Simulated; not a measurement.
{"formula": "YbNbO4", "space_group": "C2/c", "property": "lattice thermal conductivity", "of": {"temperature_K": 300}, "method": {"name": "the phonons' Boltzmann equation with three-phonon, four-phonon and isotope scattering but none by spins, and wave-like tunnelling between branches, on forces from r²SCAN", "program": "The DFT code, phono3py 4.13 and FourPhonon 1.3, with our own scripts for the force constants", "known_error": "In our test of r²SCAN near 300 K on 44 crystals that are bonded in three dimensions, it lay typically 13% above single crystals' measured values and 50% above polycrystals', and one in ten was off by a factor of 2. None of those was a metal or a magnet, or held hydrogen."}, "notes": ["The crystal is taken as perfectly ordered, and any mixing of its elements on one kind of site, as in a solid solution, would usually lower the conductivity, and greatly if their masses differ widely.", "The conductivity is a mean over directions, for the perfect lattice as it is at 0 K, whether or not that survives to this temperature.", "The force constants were fitted to the forces in 118 randomly displaced supercells, with Born charges found by perturbation theory with PBEsol+U, on the crystal as relaxed in that, with a U of 5.4 eV on Yb.", "The forces are those of the ferromagnetic state that was calculated, at 0 K. Heat that the spins carry is left out, and so is their scattering of phonons. That scattering would lower the lattice's part, above all where the spins are disordered. In our test at 300 K, MnF₂, MnO and MnTe, and NiO and Fe₂O₃ with a U, came out at 0.7 to 1.4 times their measured conductivities, but Cr₂O₃ at 3.4 times.", "The strongest bonds set the cubic forces' share, which says little of a loosely held atom.", "The carriers' medians are weighted by the heat that each mode carries, and that of the free path needn't be the product of the other two. These medians follow whichever modes still carry the heat, so more scattering can raise them.", "Branches are counted from the lowest at each wavevector.", "The phonons' mesh has 770 wavevectors, and a listed mode's share of the heat is that of all its equivalent wavevectors together. The modes nearest Γ also stand for the longer waves that the mesh misses, so their shares, and those of the lowest frequencies, depend on the mesh.", "Tunnelling between branches is in the conductivity, and is left out of the shares of the heat and of the medians.", "An element's sites are numbered in the order in which the structure lists them.", "The heat capacity and the diffusivity too are the vibrations' alone.", "Wavevectors q are in the reciprocal axes of the conventional cell. After ≡ comes the shortest equivalent one.", "The values leave out spin–orbit coupling.", "The remaining notes are on the crystal's structure and ground state.", "r²SCAN binds trivalent Yb too weakly, by about 0.6 eV for each Yb atom beyond its usual error, and divalent YbCl₂ by 0.4, in our tests against measurement. It also puts Yb's filled 4f levels too high, which narrows the gap of a compound of divalent Yb or closes it.", "Beside the open 4f shell of trivalent Ce, Eu or Yb, the gap in r²SCAN usually opens at the 4f levels, and was 4 to 8 times too narrow in our tests on five oxides.", "With spin–orbit coupling a gap in r²SCAN is usually too narrow, so it needn't be nearer the real one than the gap without.", "r²SCAN can choose the wrong magnetic order, or give one to a crystal that really has none."], "caution": "Some of these results are doubtful; see the notes after them.", "values": {"conductivity_W_per_m_K": 5.4, "conductivity_by_axis_W_per_m_K": {"a": 5.8, "b": 4.5, "c": 5.7}, "principal_conductivities_W_per_m_K": [4.5, 5.7, 6.0], "isotopically_pure_conductivity_W_per_m_K": 5.4, "conductivity_in_100_nm_grains_W_per_m_K": 4.0, "conductivity_by_axis_within_one_100_nm_grain_W_per_m_K": {"a": 4.2, "b": 3.3, "c": 4.4}, "frequency_below_which_heat_is_carried_in_100_nm_grains_cm-1": {"50%": 84, "90%": 367}, "percent_of_heat_by_the_lowest_three_branches_in_100_nm_grains": 62, "lattice_thermal_diffusivity_mm2_per_s": 2.0, "isochoric_heat_capacity_MJ_per_m3_K": 2.65, "heat_carriers": {"median_free_path_nm": 23, "median_speed_km_per_s": 2.8, "median_lifetime_ps": 6.6, "percent_of_heat_capacity_that_carries_half_the_heat": 1.0}, "frequency_below_which_heat_is_carried_cm-1": {"50%": 68, "90%": 301}, "percent_of_heat_by_frequency_cm-1": {"0 to 50": 33, "50 to 100": 37, "100 to 150": 10, "150 to 200": 5, "200 to 250": 3, "250 to 300": 2, "300 to 350": 2, "350 to 400": 3, "400 to 450": 1, "over 450": 4}, "percent_of_heat_by_branch": {"1": 17, "2": 31, "3": 25, "4": 2, "5": 2, "6": 3, "7 to 36": 21}, "modes_that_carry_the_most_heat": [{"branch": 3, "at": "q = (1/7, 0, 0)", "equivalent_wavevectors": 2, "frequency_cm-1": 57, "speed_km_per_s": 6.0, "lifetime_ps": 28, "percent_of_heat": 3.0}, {"branch": 3, "at": "q = (0, 1/5, 0)", "equivalent_wavevectors": 2, "frequency_cm-1": 35, "speed_km_per_s": 5.6, "lifetime_ps": 42, "percent_of_heat": 3.0}, {"branch": 2, "at": "q = (1/7, 0, −1/11)", "equivalent_wavevectors": 2, "frequency_cm-1": 26, "speed_km_per_s": 3.7, "lifetime_ps": 66, "percent_of_heat": 2.4}, {"branch": 2, "at": "q = (0, 0, 1/11)", "equivalent_wavevectors": 2, "frequency_cm-1": 26, "speed_km_per_s": 3.7, "lifetime_ps": 56, "percent_of_heat": 2.4}, {"branch": 2, "at": "q = (1/7, 1/5, −1/11)", "equivalent_wavevectors": 4, "frequency_cm-1": 31, "speed_km_per_s": 3.4, "lifetime_ps": 44, "percent_of_heat": 2.3}, {"branch": 3, "at": "q = (1/7, 1/5, 0)", "equivalent_wavevectors": 4, "frequency_cm-1": 62, "speed_km_per_s": 5.5, "lifetime_ps": 15, "percent_of_heat": 2.2}, {"branch": 3, "at": "q = (0, 0, 1/11)", "equivalent_wavevectors": 2, "frequency_cm-1": 47, "speed_km_per_s": 5.7, "lifetime_ps": 22, "percent_of_heat": 2.2}, {"branch": 2, "at": "q = (0, 1/5, 1/11)", "equivalent_wavevectors": 4, "frequency_cm-1": 33, "speed_km_per_s": 3.2, "lifetime_ps": 36, "percent_of_heat": 1.9}], "heat_capacity_weighted_anharmonic_linewidth_percent_of_frequency": 2.3, "cubic_forces_at_classical_thermal_displacements_percent_of_harmonic": 14, "four_phonon_percent_of_heat_carrying_phonons_scattering": 6, "tunnelling_percent_of_conductivity": 7}, "structure": {"cell": {"a": 7.029, "b": 10.821, "c": 5.065, "beta": 132.15}, "sites": [["Yb", "4e", 0, 0.1279, 0.25], ["Nb", "4e", 0, 0.6099, 0.25], ["O", "8f", 0.1652, 0.2871, 0.6652], ["O", "8f", 0.2485, 0.4685, 0.2053]], "relaxed_in": "r²SCAN", "starting_structure": "a calculated one from the Materials Project"}, "ground_state": {"method": "r²SCAN", "program": "dft", "energy_above_hull_meV_per_atom": 0, "magnetic_order": "ferromagnetic", "kind_of_order_is_decided_in_this_method": false}, "notes_on_the_results": {"notes": ["The direction of the lowest principal value lies along b.", "The conductivity would be 6% higher without four-phonon scattering, and 1% lower in the relaxation-time approximation.", "Our own correction for the longest sound waves, which phono3py's mesh samples poorly, gives 13% of the conductivity.", "The grains' walls are taken to scatter every phonon. The conductivity in grains includes 0.38 W/(m K) of tunnelling, which was calculated again with the walls' scattering added to the modes' widths. The values by axis within one grain include tunnelling.", "Tunnelling isn't calculated again for the mean values without four-phonon scattering and with one isotope of each element, but is held at 0.38 W/(m K).", "By the fitted force constants, the lowest optical mode at Γ is 118 cm⁻¹, moving the atoms mostly along b, with 59% of its kinetic energy on Yb, 30% on Nb and 11% on O; and the lowest mode of the waves that double the cell, at the zone-boundary point q = (1, 0, 0) ≡ (0, 1, 0), is 66 cm⁻¹, with 47% of its kinetic energy on Yb, 36% on Nb and 17% on O (15% on O2). A mode can be low because its atoms are heavy, so these shares needn't show which atom is held most loosely.", "The fitted force constants give no imaginary phonon.", "Its harmonic spectrum, by frozen waves, isn't settled, since shifts of the atoms by about 0.003 Å changed the energy or the moments by more than harmonic forces allow. So its stability isn't known, and the same may have spoilt the numbers here.", "The remaining notes are on the crystal's structure and ground state.", "The magnetic order is undecided, since the lowest states are too close to rank with confidence.", "The gap depends on the order: in r²SCAN and on the same k-points, another state, with opposed spins and no net moment, has a gap that is 0.10 eV wider."]}, "run_times": {"this_property": ["Drawing of randomly displaced supercells: 2 s on 4 vCPUs (AMD EPYC).", "r²SCAN single point, 122 runs (spin-polarised): from 19 s (36 atoms, 16 k-points) to 77 s (60 atoms, 24 k-points) on 16 vCPUs (AMD EPYC), summing to 71 min.", "PBEsol+U single point, 5 runs (12 atoms, spin-polarised): from 13 s (36 k-points, light settings) to 89 s (288 k-points) on 4 vCPUs (AMD EPYC), summing to 2.8 min.", "PBEsol+U search for the lowest filling of the orbitals, 2 runs (12 atoms, spin-polarised, light settings): 10 s (3×3×3 k-mesh) and 42 s (16 k-points) on 4 vCPUs (AMD EPYC).", "PBEsol+U relaxation (12 atoms, 75 k-points, spin-polarised, 9 steps): 53 s on 16 vCPUs (AMD EPYC).", "PBEsol+U single point with band energies, 2 runs (12 atoms, 288 k-points, spin-polarised): 30 s (bands at 29 k-points) and 38 s (bands at 143 k-points) on 16 vCPUs (AMD EPYC).", "PBEsol+U DFPT permittivity and Born charges with their ground state (12 atoms, 120 k-points, 288-point k-mesh for the field's response in a reduced basis, spin-polarised): 4.2 min on 16 vCPUs (AMD EPYC).", "phono3py and FourPhonon, phonon Boltzmann transport with three-phonon scattering and randomly sampled four-phonon processes, after a fit of force constants to given forces (12 atoms, 770 three-phonon q-points): 8.5 min on 16 vCPUs (AMD EPYC).", "Together these used 23 vCPU-hours."]}}